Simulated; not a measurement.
{"formula": "In6S7", "space_group": "P2_1/m", "property": "surface energy and band edges", "of": {"face": "(1 0 -2)", "termination": "In, with 2 S at 0.15 Å beneath it as cut"}, "method": {"name": "r²SCAN on a slab, with HSE06 for the band edges that are marked so", "program": "dft", "known_error": "In our tests on ten faces, ionisation energies were on average 0.4 eV off in HSE06 and 0.8 in r²SCAN, and up to 1.1 and 1.7 too low (MgO), and seven faces' affinities 0.3 and 0.4 eV off on average, and up to 0.9 and 1.2; the surface energy is untested."}, "notes": ["The cut breaks 15.9 In–S (2.54 to 3.50 Å) bonds per nm², for the two new faces together.", "The slab is bare and stoichiometric. A learned potential (PET-OMat) chose its cut and starting positions, from which r²SCAN relaxed it, with its middle held. A reconstruction may have been missed."], "caution": "Some of these results are doubtful; see the notes after them.", "values": {"surface_energy_J_per_m2": 0.27, "ionisation_energy_eV": 5.06, "electron_affinity_eV": 4.59, "ionisation_energy_hse06_eV": 5.23, "electron_affinity_hse06_eV": 4.42, "gap_at_face_eV": 0.46, "tensile_surface_stress_averaged_over_directions_N_per_m": 0.4, "outer_atoms_move_out_from_slab_middle_A": {"In": -0.38}}, "structure": {"cell": {"a": 9.168, "b": 3.906, "c": 17.388, "beta": 101.98}, "sites": [["In", "2e", 0.0238, 0.25, 0.1035], ["In", "2e", 0.0711, 0.25, 0.6238], ["In", "2e", 0.327, 0.25, 0.969], ["In", "2e", 0.4718, 0.25, 0.7769], ["In", "2e", 0.6442, 0.25, 0.4531], ["In", "2e", 0.8172, 0.25, 0.6875], ["S", "2e", 0.1163, 0.25, 0.8485], ["S", "2e", 0.1671, 0.25, 0.4971], ["S", "2e", 0.2381, 0.25, 0.2285], ["S", "2e", 0.5371, 0.25, 0.0894], ["S", "2e", 0.5583, 0.25, 0.5898], ["S", "2e", 0.7511, 0.25, 0.324], ["S", "2e", 0.8314, 0.25, 0.9675]], "relaxed_in": "r²SCAN", "starting_structure": "a measured one from the Crystallography Open Database", "slab": {"atoms": 78, "thickness_A": 20.8, "surface_cell": {"a": 3.91, "b": 22.5, "gamma": 90.0}}}, "ground_state": {"method": "r²SCAN", "program": "dft", "energy_above_hull_meV_per_atom": 23, "magnetic_order": "none"}, "notes_on_the_results": {"notes": ["Relaxing moves S atoms by up to 1.4 Å, so the values are of a face that has rearranged, and may no longer end as it was cut.", "The remaining notes are on the crystal's structure and ground state.", "In r²SCAN, a gap as narrow as this crystal's is often half the real one, or less."]}, "run_times": {"this_property": ["The learned potential PET-OMat, first guess at the structure, which DFT may not use (26 atoms): 9 s on 4 vCPUs (Intel Xeon).", "The learned potential PET-OMat, screening and relaxations of candidate slabs, 3 runs (at most 128 atoms): from 3.0 min (1 face) to 10 min (13 faces) on 16 vCPUs (AMD EPYC), summing to 18 min.", "r²SCAN single point, 17 runs: from 21 s (26 atoms, 80 k-points) to 7.2 min (104 atoms, 16 k-points, cell with vacuum) on 16 vCPUs, summing to 30 min.", "r²SCAN single point (104 atoms, 42 k-points, cell with vacuum): 14 min on 32 vCPUs (AMD EPYC).", "r²SCAN relaxation in a fixed cell, 6 runs (cell with vacuum): from 1.9 min (26 atoms, 18 k-points, 8 steps) to 19 min (52 atoms, 18 k-points, 16 steps) on 16 vCPUs, summing to 55 min.", "r²SCAN single point with band energies, 4 runs: from 13 s (26 atoms, 42 k-points, bands at 1 k-point) to 7.3 min (78 atoms, 16 k-points, bands at 15 k-points, cell with vacuum) on 16 vCPUs (AMD EPYC), summing to 16 min.", "r²SCAN single point with band energies (26 atoms, 30 k-points, bands at 1 k-point): 39 s on 4 vCPUs (AMD EPYC).", "HSE06 single point with band energies (26 atoms, 30 k-points, bands at 2 k-points): 5.1 min on 32 vCPUs (AMD EPYC).", "HSE06 single point, 2 runs (52 atoms, 5 k-points, cell with vacuum): 49 min to 2.1 h each on 16 vCPUs.", "Together these used 89 vCPU-hours.", "These runs were for 4 cuts of its faces together."]}}